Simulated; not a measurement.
{"formula": "Mg3Ni2Sn3", "space_group": "Cmcm", "property": "orbital make-up of the electronic states", "method": {"name": "r²SCAN, with Löwdin's projections of the states", "program": "our DFT code", "known_error": "In our tests on 61 crystals, our DFT code and VASP agreed within 0.05 eV on a centre and 1 point on a share nine times in ten, but another choice of orbitals often changes a share by 10 to 60% of itself, and typically moves a centre by 0.1 eV, or by 0.3 for an early metal's d and 0.7 for a metal's p."}, "notes": ["Our DFT code projects the states on free atoms' orbitals, made orthogonal by Löwdin's method, and our own script averages over energy, so counts and shares are approximate.", "A shell's centre is the mean energy of the middle 80% of its filled states, over all its element's atoms, and its marks are the means around their 10% and 90% points. Its count includes its share of the bonds, so a formally empty shell has one too.", "Energies are from the Fermi level, and states are counted down to −12 eV, or −17 for Sn 5s and Sn 5p. A shell may have gaps between its marks, so its centre is a mean and needn't be a level. Weight in a distant band can pull a mark far out, and the centre too.", "Densities of states are of both spins, and are converged to about 5%, except beside narrow peaks and in dips. Those at the Fermi level are averaged over about 0.1 eV, so beside a steep edge they take in its tail.", "The rest of the states lies in shells that aren't named, such as most elements' outer s, or in no orbital, as between the atoms. Most metals' empty p shells aren't projected on, so their neighbours' counts and shares take in part of that weight.", "These states are calculated without spin–orbit coupling, which would split Sn 5p.", "The remaining notes are on the crystal's structure and ground state.", "r²SCAN puts grey tin, the reference for Sn, about 0.1 eV per atom too far below white tin, the metal (against the real difference in Mehl et al., arXiv:2010.07168). So a metal's formation energy can be about 0.1 eV too high for each Sn atom, as our fit to measured intermetallics also finds, with a wide scatter. That changes its energy above the hull only where elemental Sn is a competing phase."], "values": {"filled_shells": {"Ni 3d": {"electrons_per_atom": 9.0, "centre_eV": -1.96, "lower_mark_eV": -3.0, "upper_mark_eV": -1.1}, "Sn 5s": {"electrons_per_atom": 1.6, "centre_eV": -7.76, "lower_mark_eV": -10.0, "upper_mark_eV": -3.1}, "Sn 5p": {"electrons_per_atom": 3.5, "centre_eV": -3.18, "lower_mark_eV": -6.2, "upper_mark_eV": -0.7}}, "states_at_the_fermi_level_per_eV_per_atom": 0.41, "mean_states_per_eV_per_atom_in_ranges_from_the_fermi_level": {"−1.5 to 0 eV": 0.55, "−0.3 to 0 eV": 0.4, "0 to 0.3 eV": 0.43, "0 to 1.5 eV": 0.33}, "shares_at_the_fermi_level_percent": {"Sn 5p": 45, "Ni 3d": 30, "Sn 5s": 4, "the rest": 21}, "states_at_the_fermi_level_per_eV_per_atom_of_its_element": {"Ni 3d": 0.49, "Sn 5s": 0.048, "Sn 5p": 0.49}}, "structure": {"cell": {"a": 4.258, "b": 9.988, "c": 14.728}, "sites": [["Mg", "4c", 0, 0.1583, 0.25], ["Mg", "8f", 0, 0.4408, 0.1206], ["Ni", "8f", 0, 0.2807, 0.6119], ["Sn", "4c", 0, 0.8664, 0.25], ["Sn", "8f", 0, 0.1393, 0.0376]], "relaxed_in": "r²SCAN", "starting_structure": "a calculated one from the Alexandria database"}, "ground_state": {"method": "r²SCAN", "program": "our DFT code", "energy_above_hull_meV_per_atom": 81, "magnetic_order": "none"}, "notes_on_the_results": {"notes": ["Within 1.5 eV of the Fermi level the density of states, per eV and atom and averaged over about 0.1 eV, is highest (1.12) at the lower end of that range. Within 1.5 eV of the Fermi level it is lowest (0.25) at +0.90 eV."]}, "run_times": {"this_property": ["Our DFT code, r²SCAN single point with density of states (16 atoms, 243 k-points, 1,445-point k-mesh for the density of states): 49 s on 16 vCPUs (AMD EPYC)."]}}